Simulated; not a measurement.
{"formula": "V14MoAl", "space_group": "P4/mmm", "property": "orbital make-up of the electronic states", "method": {"name": "r²SCAN, with Löwdin's projections of the states", "program": "our DFT code", "known_error": "In our tests on 61 crystals, our DFT code and VASP agreed within 0.05 eV on a centre and 1 point on a share nine times in ten, but another choice of orbitals often changes a share by 10 to 60% of itself, and typically moves a centre by 0.1 eV, or by 0.3 for an early metal's d and 0.7 for a metal's p."}, "notes": ["Our DFT code projects the states on free atoms' orbitals, made orthogonal by Löwdin's method, and our own script averages over energy, so counts and shares are approximate.", "A shell's centre is the mean energy of the middle 80% of its filled states, over all its element's atoms, and its marks are the means around their 10% and 90% points. Its count includes its share of the bonds, so a formally empty shell has one too.", "Energies are from the Fermi level, and states are counted down to −17 eV. A shell may have gaps between its marks, so its centre is a mean and needn't be a level. Weight in a distant band can pull a mark far out, and the centre too.", "Densities of states are of both spins, and are converged to about 5%, except beside narrow peaks and in dips. Those at the Fermi level are averaged over about 0.1 eV, so beside a steep edge they take in its tail.", "The rest of the states lies in shells that aren't named, such as most elements' outer s, or in no orbital, as between the atoms. Most metals' empty p shells aren't projected on, so their neighbours' counts and shares take in part of that weight."], "caution": "The crystal's structure or ground state is in some doubt; see the notes after the results.", "values": {"filled_shells": {"V 3d": {"electrons_per_atom": 4.0, "centre_eV": -1.42, "lower_mark_eV": -3.1, "upper_mark_eV": -0.3}, "Mo 4d": {"electrons_per_atom": 5.5, "centre_eV": -2.36, "lower_mark_eV": -3.6, "upper_mark_eV": -0.8}, "Al 3p": {"electrons_per_atom": 2.7, "centre_eV": -2.73, "lower_mark_eV": -4.8, "upper_mark_eV": -0.7}}, "states_at_the_fermi_level_per_eV_per_atom": 1.39, "mean_states_per_eV_per_atom_in_ranges_from_the_fermi_level": {"−1.5 to 0 eV": 1.57, "−0.3 to 0 eV": 1.6, "0 to 0.3 eV": 1.15, "0 to 1.5 eV": 0.77}, "shares_at_the_fermi_level_percent": {"V 3d": 83, "Mo 4d": 3, "Al 3p": 2, "the rest": 12}, "states_at_the_fermi_level_per_eV_per_atom_of_its_element": {"V 3d": 1.32, "Mo 4d": 0.62, "Al 3p": 0.45}}, "structure": {"cell": {"a": 6.001, "c": 6.008}, "sites": [["V", "1a", 0, 0, 0], ["V", "1c", 0.5, 0.5, 0], ["V", "2e", 0, 0.5, 0.5], ["V", "2f", 0, 0.5, 0], ["V", "8r", 0.2456, 0.2456, 0.2446], ["Mo", "1b", 0, 0, 0.5], ["Al", "1d", 0.5, 0.5, 0.5]], "relaxed_in": "r²SCAN", "starting_structure": "a calculated one from the Alexandria database"}, "ground_state": {"method": "r²SCAN", "program": "our DFT code", "energy_above_hull_meV_per_atom": 45, "magnetic_order": "antiferromagnetic", "kind_of_order_is_decided_in_this_method": false}, "notes_on_the_results": {"notes": ["Within 1.5 eV of the Fermi level the density of states, per eV and atom and averaged over about 0.1 eV, is highest (1.84) at −1.20 eV. It stays above half of that from −1.83 to +0.33 eV, which reaches beyond those 1.5 eV. Within 1.5 eV of the Fermi level it is lowest (0.45) at +1.00 eV.", "The remaining notes are on the crystal's structure and ground state.", "Another structure of this formula, one built by analogy with a form of V₁₄WAl, in space group Cmmm, lies 11 meV per atom below the crystal.", "The magnetic order is undecided, since the lowest states are too close to rank with confidence. DFT often gives a metal weak moments that the real one lacks, so this one's may not be real."]}, "run_times": {"this_property": ["Our DFT code, r²SCAN single point with density of states (16 atoms, 6×6×6 k-mesh, 11×11×11 k-mesh for the density of states, spin-polarised): 2.0 min on 16 vCPUs (AMD EPYC)."]}}